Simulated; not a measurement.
{"formula": "ZnSn2O2(PO4)2", "space_group": "Fdd2", "property": "orbital make-up of the electronic states", "method": {"name": "r²SCAN, with Löwdin's projections of the states", "program": "our DFT code", "known_error": "In our tests on 61 crystals, our DFT code and VASP agreed within 0.05 eV on a centre and 1 point on a share nine times in ten, but another choice of orbitals often changes a share by 10 to 60% of itself, and typically moves a centre by 0.1 eV, or by 0.3 for an early metal's d and 0.7 for a metal's p."}, "notes": ["Our DFT code projects the states on free atoms' orbitals, made orthogonal by Löwdin's method, and our own script averages over energy, so counts and shares are approximate.", "A shell's centre is the mean energy of the middle 80% of its filled states, over all its element's atoms, and its marks are the means around their 10% and 90% points. Its count includes its share of the bonds, so a formally empty shell has one too.", "What a shell has below the lowest energy that is counted, as in the 2s bands of N, O and F, is left out, so its count can be short.", "In our tests against measurement (in arXiv:1505.05245 and arXiv:2007.11150), r²SCAN put the d states of Zn and Cd 1.6 to 3.2 eV too high.", "Energies are from the valence-band top, and states are counted down to −12 eV, or −17 for Zn 3d and Sn 5s. A shell may have gaps between its marks, so its centre is a mean and needn't be a level. Weight in a distant band can pull a mark far out, and the centre too.", "The shares of the highest filled and the lowest empty state are means over any states that are degenerate with them. Those within 0.3 eV can differ, since a flatter band nearby can outweigh that state.", "The rest of the states lies in shells that aren't named, such as most elements' outer s, or in no orbital, as between the atoms. At the lowest empty state it is so large that the named shells are a poor description. Most metals' empty p shells aren't projected on, so their neighbours' counts and shares take in part of that weight.", "These states are calculated without spin–orbit coupling, which would split Sn 5p.", "The remaining notes are on the crystal's structure and ground state.", "The gap in r²SCAN is typically 20 to 30% too narrow, by our tests."], "values": {"filled_shells": {"Zn 3d": {"electrons_per_atom": 9.9, "centre_eV": -4.04, "lower_mark_eV": -5.3, "upper_mark_eV": -1.9}, "Sn 5s": {"electrons_per_atom": 0.6, "centre_eV": -7.24, "lower_mark_eV": -10.8, "upper_mark_eV": -3.3}, "Sn 5p": {"electrons_per_atom": 0.9, "centre_eV": -4.73, "lower_mark_eV": -7.5, "upper_mark_eV": -1.8}, "P 3p": {"electrons_per_atom": 1.1, "centre_eV": -4.95, "lower_mark_eV": -6.7, "upper_mark_eV": -2.3}, "O 2p": {"electrons_per_atom": 5.1, "centre_eV": -2.55, "lower_mark_eV": -6.5, "upper_mark_eV": -0.3}}, "shares_within_0.3_eV_of_the_valence_band_top_percent": {"O 2p": 93, "Zn 3d": 5, "the rest": 2}, "shares_within_0.3_eV_of_the_conduction_band_bottom_percent": {"Sn 5s": 45, "O 2p": 14, "Sn 5p": 1, "P 3p": 1, "the rest": 39}, "shares_of_the_highest_filled_state_percent": {"O 2p": 93, "Zn 3d": 5, "the rest": 1}, "shares_of_the_lowest_empty_state_percent": {"Sn 5s": 46, "O 2p": 12, "the rest": 41}}, "structure": {"cell": {"a": 12.172, "b": 17.035, "c": 7.22}, "sites": [["Zn", "8a", 0, 0, 0], ["Sn", "16b", 0.1098, 0.1112, 0.3555], ["P", "16b", 0.0029, 0.2901, 0.2173], ["O", "16b", 0.0024, 0.1561, 0.5476], ["O", "16b", 0.0143, 0.4218, 0.7034], ["O", "16b", 0.0259, 0.3399, 0.3888], ["O", "16b", 0.0989, 0.229, 0.1954], ["O", "16b", 0.1034, 0.2585, 0.7362]], "relaxed_in": "r²SCAN", "starting_structure": "a calculated one from the Alexandria database"}, "ground_state": {"method": "r²SCAN", "program": "our DFT code", "energy_above_hull_meV_per_atom": 71, "magnetic_order": "none"}, "run_times": {"this_property": ["Our DFT code, r²SCAN single point with density of states (30 atoms, 5×5×5 k-mesh, 10×10×10 k-mesh for the density of states): 2.2 min on 16 vCPUs (AMD EPYC)."]}}